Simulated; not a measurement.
{"formula": "Np2MnIr3", "space_group": "R-3m", "property": "electric field gradients and quadrupole couplings", "method": {"name": "r²SCAN", "program": "dft", "known_error": "These runs use the DFT code's usual PAW data, as the ground state did."}, "notes": ["The gradients are for atoms at rest. Vzz is the tensor's principal value of largest size. A coupling is the size of eQVzz/h, for the isotope's tabulated quadrupole moment Q (Stone, IAEA, INDC(NDS)-0833, 2021).", "Spin–orbit coupling is left out, which can move the gradients at and beside Np and Ir. In our tests it moved some heavy elements' by next to nothing, and Bi's in Bi₂Se₃ by over half.", "The gradients are those of the magnetic state, whose order, uneven filling of the orbitals or slight distortion can give a site a gradient or an asymmetry that the structure's symmetry forbids. Where it makes a site's atoms differ, the largest is given. An NQR line leaves out the hyperfine field of that order, which would split it.", "The remaining notes are on the crystal's structure and ground state.", "A partly filled 5f shell has several states in r²SCAN, and a calculation can end in one that is up to 0.1 eV per atom above the lowest, with another gap and another ranking of the magnetic orders. In our tests, r²SCAN's volumes for metals with moments on uranium, plutonium or americium ran from 6% too small to 15% too large.", "The ground state's moments on neptunium are the spins alone, without the orbital moments that spin–orbit coupling brings. The real moments on neptunium, and their order, may be quite different, and in many such metals they vanish.", "DFT can miss strong correlation in the 5f bands of neptunium, so the real states at the Fermi level may be quite different.", "r²SCAN can give a metal moments that are too large, or that the real one lacks, and can choose the wrong order."], "caution": "Some of these results are doubtful; see the notes after them.", "structure": {"cell": {"a": 5.5, "c": 12.344}, "sites": [["Np", "6c", 0, 0, 0.3746], ["Mn", "3a", 0, 0, 0], ["Ir", "9d", 0.5, 0, 0.5]], "relaxed_in": "r²SCAN", "starting_structure": "a guess, made by putting other elements into another crystal's structure, and relaxing or resizing it with learned potentials"}, "values": {"sites": {"Np": {"Vzz_1e21_V_per_m2": null}, "Mn": {"Vzz_1e21_V_per_m2": -5.82, "asymmetry": 0.0, "isotope": "55Mn", "quadrupole_coupling_size_MHz": 46.4, "highest_NQR_line_MHz": 13.9}, "Ir": {"Vzz_1e21_V_per_m2": -23.1, "asymmetry": 0.47, "Vzz_axis": "at 40° to its shortest bond (to Mn)", "isotope": "191Ir", "quadrupole_coupling_size_MHz": 455, "highest_NQR_line_MHz": 236}}}, "ground_state": {"method": "r²SCAN", "program": "dft", "energy_above_hull_meV_per_atom": 0, "magnetic_order": "ferrimagnetic"}, "notes_on_the_results": {"notes": ["In 10²¹ V/m², Vzz comes out as +10.2 (asymmetry 0.00) at Np. That isn't given as a value, since the f shell may be partly filled, and this calculation can't be relied on for which of its orbitals are filled.", "By Löwdin's projections in the DFT code, Ir's d orbitals hold 7.94 electrons, and dxy + dx²−y² − (dxz + dyz)/2 − dz² is +0.11, with z along the axis of Vzz. These counts move charge from anions to cations, so they compare only between sites with like neighbours, and to about 0.03 electron. A positive imbalance makes Vzz more positive, but uneven p orbitals, which aren't counted, often outweigh it.", "The gradient at Ir is less sure than the known error says.", "At Mn, a coarser mesh of k-points may change the gradient by up to a quarter, or by 0.04 × 10²¹ V/m² where it is small.", "The remaining notes are on the crystal's structure and ground state.", "Spin–orbit coupling takes the ground state's density of states at the Fermi level from 0.95 to 1.15 per eV per atom. So large a change may come from a sharp peak, and is then unreliable."]}, "run_times": {"this_property": ["r²SCAN single point with electric field gradients (6 atoms, 16×16×16 k-mesh, spin-polarised): 66 s on 16 vCPUs (Intel Xeon).", "r²SCAN single point with electric field gradients on a coarser k-mesh as a check (6 atoms, 12×12×12 k-mesh, spin-polarised): 3.7 min on 4 vCPUs (Intel Xeon).", "r²SCAN single point (6 atoms, 1,024 k-points, spin-polarised): 3.0 min on 4 vCPUs (Intel Xeon).", "Together these used 44 vCPU-minutes."]}}